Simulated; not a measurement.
{"formula": "SrCeF6", "space_group": "Fm-3m", "property": "refractive index and optical absorption", "method": {"name": "r²SCAN by independent particles, moved to HSE06's gap, without excitons, local fields, phonons or spin–orbit coupling", "program": "dft", "known_error": "In our tests on 54 crystals with direct gaps over 1.2 eV, it missed the refractive index measured below the gap by 3% on average, while Abbe numbers were about a quarter too high, and absorption near the edge was often only half the measured."}, "notes": ["r²SCAN misplaces the f levels of Ce, so the transitions from or to them are unreliable.", "The onsets share the error of HSE06's gap. In our three tests on gaps that end in an empty f level, HSE06 without spin–orbit coupling lay 0 to 1.1 eV above the measured optical gap.", "The remaining notes are on the crystal's structure and ground state.", "The gap of a halide in r²SCAN is typically 25 to 35% too narrow, by our tests."], "caution": "Some of these results are doubtful; see the notes after them.", "values": {"refractive_index_at_long_wavelengths": 1.39, "electronic_permittivity": 1.92, "refractive_index_at_589_nm": 1.4, "abbe_number": 45, "onset_of_direct_absorption_at_1_per_μm_eV": 5.82, "onset_above_band_gap_eV": 0.23, "onset_of_direct_absorption_at_10_per_μm_eV": 5.88, "direct_absorption_at_589_nm_per_μm": 0, "efficiency_of_an_ideal_solar_cell_0.5_μm_thick_by_direct_absorption_percent": 0.0}, "structure": {"cell": {"a": 9.167}, "sites": [["Sr", "4a", 0, 0, 0], ["Ce", "4b", 0.5, 0.5, 0.5], ["F", "24e", 0.2636, 0, 0]], "relaxed_in": "r²SCAN", "starting_structure": "a calculated one from the Alexandria database"}, "ground_state": {"method": "r²SCAN", "program": "dft", "energy_above_hull_meV_per_atom": 97, "magnetic_order": "none"}, "notes_on_the_results": {"notes": ["Every transition is moved up by 1.98 eV, which makes the least direct gap 5.59 eV, as in HSE06. That is also its band gap, to within 0.02 eV.", "The transition across r²SCAN's least direct gap, at W, is forbidden or nearly so: its Kane energy 2|p|²/m is under 0.01 eV. No transition at that point up to 3.0 eV higher has a mean Kane energy of 1 eV.", "Up to 13 eV, the mean ε₂, smoothed by 0.1 eV, has peaks of 1.3 at 6.0 eV, 1.9 at 7.3 eV, 1.5 at 8.2 eV and 3.1 at 12.1 eV.", "Spin–orbit coupling, which is left out, narrows the least direct gap by 0.17 eV, and may move the onsets by as much.", "The remaining notes are on the crystal's structure and ground state.", "The crystal lies 97 meV per atom above another structure of this formula, one from our own calculations in space group P2_1/m."]}, "run_times": {"this_property": ["HSE06 single point with band energies (8 atoms, 3×3×3 k-mesh, bands at 4 k-points): 23 s on 16 vCPUs (AMD EPYC).", "r²SCAN single point with independent-particle optics (8 atoms, 5×5×5 k-mesh, 85 bands, k·p interpolation between the k-points): 13 s on 4 vCPUs (Intel Xeon).", "r²SCAN single point with independent-particle optics (8 atoms, 5×5×5 k-mesh, 1 k-point for the optics, 36 empty bands): 9 s on 4 vCPUs (AMD EPYC).", "Together these used 7.6 vCPU-minutes."]}}